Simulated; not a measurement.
{"formula": "HfRuAl", "space_group": "Cmcm", "property": "electric field gradients and quadrupole couplings", "method": {"name": "r²SCAN", "program": "dft", "known_error": "In our tests on 74 crystals, 83 quadrupole couplings of various elements lay typically 10% from the measured ones, and within 25% four times in five, though small ones can be far off."}, "notes": ["The gradients are for atoms at rest. Vzz is the tensor's principal value of largest size. A coupling is the size of eQVzz/h, for the isotope's tabulated quadrupole moment Q (Stone, IAEA, INDC(NDS)-0833, 2021).", "Spin–orbit coupling is left out, which can move the gradients at and beside Hf. In our tests it moved some heavy elements' by next to nothing, and Bi's in Bi₂Se₃ by over half."], "caution": "Some of these results are doubtful; see the notes after them.", "values": {"sites": {"Hf": {"Vzz_1e21_V_per_m2": 17.8, "asymmetry": 0.24, "isotope": "177Hf", "quadrupole_coupling_size_MHz": 1448, "highest_NQR_line_MHz": 309}, "Ru": {"Vzz_1e21_V_per_m2": -3.37, "asymmetry": 0.07, "isotope": "101Ru", "quadrupole_coupling_size_MHz": 37.5, "highest_NQR_line_MHz": 11.2}, "Al": {"Vzz_1e21_V_per_m2": 4.02, "asymmetry": 0.39, "Vzz_axis": "at 88° to its shortest bond (to Ru)", "isotope": "27Al", "quadrupole_coupling_size_MHz": 14.2, "highest_NQR_line_MHz": 4.16}}}, "structure": {"cell": {"a": 4.096, "b": 9.245, "c": 5.323}, "sites": [["Hf", "4c", 0, 0.2862, 0.25], ["Ru", "4c", 0, 0.5908, 0.25], ["Al", "4a", 0, 0, 0]], "relaxed_in": "r²SCAN", "starting_structure": "a calculated one from the Alexandria database"}, "ground_state": {"method": "r²SCAN", "program": "dft", "energy_above_hull_meV_per_atom": 76, "magnetic_order": "none"}, "notes_on_the_results": {"notes": ["By Löwdin's projections, Al's p orbital along the axis of Vzz holds 0.71 electrons, and the two across it 0.81 each on average. These counts move charge from anions to cations, so they compare only between sites with like neighbours, and to about 0.03 electron. In our tests an imbalance of under 0.2 electron followed the gradient poorly.", "At Hf and Ru, a coarser mesh of k-points may change the gradient by up to a quarter, or by 0.04 × 10²¹ V/m² where it is small."]}, "run_times": {"this_property": ["r²SCAN single point with electric field gradients (6 atoms, 3,960 k-points): 19 s on 16 vCPUs (AMD EPYC).", "r²SCAN single point with electric field gradients (6 atoms, 1,764 k-points): 31 s on 4 vCPUs (AMD EPYC).", "r²SCAN single point (6 atoms, 960 k-points): 24 s on 4 vCPUs (AMD EPYC).", "Together these used 8.7 vCPU-minutes."]}}